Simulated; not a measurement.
{"formula": "Ba3Ga3NbSi2O14", "space_group": "P321", "property": "surface energy and band edges", "of": {"face": "(1 1 -2 1)", "terminations": ["half a plane of O, with O at 0.27 Å beneath it as cut", "half a plane of O, with O at 0.41 Å beneath it as cut"]}, "method": {"name": "r²SCAN on a slab", "program": "dft"}, "notes": ["The cut leaves half of one plane on each side, and a face that ends in a whole plane can have very different values.", "The cut breaks 8.0 Ba–O (2.69 to 3.02 Å), 3.0 Ga–O (1.82 to 1.87 Å), 1.0 Nb–O (1.99 Å) and 1.0 Si–O (1.65 Å) bonds per nm², for the two new faces together.", "The slab's two sides differ, so its energy and stress are their means, and any pair of numbers is in the order of the terminations.", "The slab is bare and stoichiometric. A learned potential (PET-OMat) chose its cut.", "The remaining notes are on the crystal's structure and ground state.", "In a wide-gap oxide of Ti, V, Nb, Ta, Mo or W, the gap in r²SCAN is typically 0 to 15% below the measured edge of absorption, by our tests."], "caution": "Some of these results are doubtful; see the notes after them.", "values": {"mean_surface_energy_J_per_m2": null, "ionisation_energy_eV": null, "electron_affinity_eV": null}, "structure": {"cell": {"a": 8.537, "c": 5.2}, "sites": [["Ba", "3e", 0.4305, 0, 0], ["Ga", "3f", 0.7438, 0, 0.5], ["Nb", "1a", 0, 0, 0], ["Si", "2d", "1/3", "2/3", 0.4805], ["O", "2d", "1/3", "2/3", 0.7872], ["O", "6g", 0.1096, 0.8925, 0.7737], ["O", "6g", 0.1758, 0.701, 0.3549]], "relaxed_in": "r²SCAN", "starting_structure": "a calculated one from the Materials Project", "slab": {"atoms": 138, "thickness_A": 19.8, "surface_cell": {"a": 10.0, "b": 10.0, "gamma": 95.4}}}, "ground_state": {"method": "r²SCAN", "program": "dft", "energy_above_hull_meV_per_atom": 0, "magnetic_order": "none"}, "notes_on_the_results": {"notes": ["As cut, the slab has an electric field inside, from a polar cut or from charge that passes between its sides, and it wasn't relaxed. Another termination of this face needn't have one. Such a field tilts a slab's levels, and makes its energy depend on its thickness. So its figures are unreliable, and none is given as a value."], "on_the_method": {"known_error": "None applies, since it gives no value."}}, "run_times": {"this_property": ["The learned potential PET-OMat, first guess at the structure, which DFT may not use (23 atoms): 11 s on 4 vCPUs (AMD EPYC).", "The learned potential PET-OMat, screening and relaxations of candidate slabs, 4 runs (at most 128 atoms): from 2.0 min (1 face) to 7.4 min (12 faces) on 16 vCPUs, summing to 14 min.", "r²SCAN relaxation in a fixed cell (46 atoms, 8 k-points, cell with vacuum, 7 steps): 88 s on 4 vCPUs (Intel Xeon 6975P-C).", "r²SCAN relaxation in a fixed cell, 4 runs (cell with vacuum): from 74 s (69 atoms, 8 k-points, 8 steps) to 4.7 min (115 atoms, 21 k-points, 6 steps) on 16 vCPUs (AMD EPYC), summing to 9.1 min.", "r²SCAN single point, 6 runs: from 26 s (23 atoms, 48 k-points) to 3.5 min (23 atoms, 704 k-points) on 4 vCPUs, summing to 8.6 min.", "r²SCAN single point, 14 runs: from 45 s (69 atoms, 8 k-points, cell with vacuum) to 11 min (138 atoms, 36 k-points, cell with vacuum) on 16 vCPUs (AMD EPYC), summing to 62 min.", "r²SCAN single point with band energies, 2 runs (bands at 22 k-points, cell with vacuum): 2.2 min (69 atoms, 12 k-points) and 9.2 min (115 atoms, 44 k-points) on 16 vCPUs (AMD EPYC).", "r²SCAN single point with band energies, 2 runs (23 atoms, bands at 1 k-point): 21 s (18 k-points) and 27 s (36 k-points) on 4 vCPUs (AMD EPYC).", "HSE06 single point with band energies (23 atoms, 18 k-points, bands at 5 k-points): 46 s on 16 vCPUs (AMD EPYC).", "HSE06 single point (69 atoms, 8 k-points, cell with vacuum): 87 min on 32 vCPUs (AMD EPYC).", "Together these used 73 vCPU-hours.", "These runs were for 5 cuts of its faces together."]}}